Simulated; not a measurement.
{"formula": "V2Se3S", "space_group": "Pm", "property": "plasma frequency and Fermi velocity", "method": {"name": "r²SCAN+rVV10", "program": "The DFT code and BoltzTraP2 26.3.1", "known_error": "In our tests on 28 metals, its plasma frequencies missed the measured ones by 13% in the median and were mostly too high, most of all in the magnets Fe and FeSn, at 1.7 and 2.6 times the measured."}, "notes": ["BoltzTraP2 interpolated the bands from 462 irreducible k-points. The sums over the Fermi surface are at 300 K, without spin–orbit coupling. The plasma frequency is Drude's, unscreened. All electrons are taken to have one mean free path λ, which isn't calculated. Correlations that make electrons heavier are left out.", "These are the figures of the magnetic order that is given, and can change much with that order.", "The remaining notes are on the crystal's structure and ground state.", "Without a U, r²SCAN+rVV10 can turn an insulating sulfide or selenide with moments into a metal, as r²SCAN did GaV₄S₈ in our tests, though most such metals had no gap in HSE06 either.", "r²SCAN+rVV10 can give a metal moments that are too large, or that the real one lacks, and can choose the wrong order."], "values": {"plasma_frequency_eV": 1.9, "rms_fermi_velocity_1e5_m_per_s": 2.69, "resistivity_times_mean_free_path_1e-16_ohm_m2": 44.1, "lowest_plasma_frequency_eV": 1.24, "highest_plasma_frequency_eV": 2.33, "resistivity_times_mean_free_path_along_best_axis_1e-16_ohm_m2": 32.1, "resistivity_times_mean_free_path_along_worst_axis_1e-16_ohm_m2": 87.5, "spin_polarisation_of_current_percent": -14}, "structure": {"cell": {"a": 5.996, "b": 3.328, "c": 5.91, "beta": 89.81}, "sites": [["V", "1a", 0, 0, 0], ["V", "1b", 0.44, 0.5, -0.0026], ["Se", "1a", 0.3033, 0, 0.7215], ["Se", "1a", 0.6418, 0, 0.2361], ["Se", "1b", 0.7985, 0.5, 0.7559], ["S", "1b", 0.1382, 0.5, 0.2417]], "relaxed_in": "r²SCAN+rVV10", "starting_structure": "a calculated one from the Open Quantum Materials Database"}, "ground_state": {"method": "r²SCAN+rVV10", "program": "dft", "energy_above_hull_meV_per_atom": 23, "magnetic_order": "ferromagnetic"}, "notes_on_the_results": {"notes": ["The plasma frequency is 2.33 eV along b, 1.96 at 18° from the normal to the bc plane and 1.24 at 18° from c, with a root mean square of 1.90.", "The resistivity times λ is 32.1 × 10⁻¹⁶ Ω m² along b, 39.2 at 21° from the normal to the bc plane and 87.5 at 21° from c, with a harmonic mean of 44.1.", "The mean plasma frequency is 1.24 eV for the majority spin and 1.44 eV for the minority spin, which add in squares. In these sums the two spins have 0.30 and 0.07 states per eV and atom, with root-mean-square velocities of 1.96 and 4.56 × 10⁵ m/s. With one relaxation time, the current's spin polarisation is 14%, in favour of the minority spin."]}, "run_times": {"this_property": ["r²SCAN+rVV10 single point with band energies, 3 runs (6 atoms, 720 k-points, spin-polarised): from 27 s (bands at 170 k-points) to 27 s (bands at 320 k-points) on 16 vCPUs, summing to 81 s.", "BoltzTraP2, band interpolation and Boltzmann transport, 2 runs (6 atoms, 8 bands): 5 s (170 irreducible k-points) and 5 s (462 irreducible k-points) on 4 vCPUs (AMD EPYC).", "Together these used 22 vCPU-minutes."]}}